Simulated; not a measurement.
{"formula": "Lu6Ge4O17", "space_group": "P2/c", "property": "band gap under pressure", "method": {"name": "r²SCAN, from cells of slightly less and more volume with the shape and atoms relaxed, at 0 K", "program": "dft", "known_error": "In our tests of r²SCAN on nine mostly stiff crystals without moments, the gap's dE/d ln V was on average 1.0 eV from the measured one and its dE/dP 7 meV per GPa, though a soft crystal's error per GPa can be many times that."}, "notes": ["The remaining notes are on the crystal's structure and ground state.", "The gap in r²SCAN is typically 20 to 30% too narrow, by our tests."], "values": {"gap_slope_with_pressure_meV_per_GPa": 12.1, "gap_slope_with_log_volume_eV": -1.46, "least_direct_gap_slope_with_log_volume_eV": -1.46, "hydrostatic_bulk_modulus_GPa": 121}, "structure": {"cell": {"a": 10.89, "b": 6.868, "c": 10.528, "beta": 111.58}, "sites": [["Lu", "4g", 0.073, 0.1617, 0.4266], ["Lu", "4g", 0.3304, 0.4053, 0.6946], ["Lu", "4g", 0.4515, 0.2533, 0.0256], ["Ge", "4g", 0.117, 0.3613, 0.8967], ["Ge", "4g", 0.2764, 0.0761, 0.229], ["O", "2e", 0, 0.5296, 0.25], ["O", "4g", 0.0549, 0.1558, 0.9488], ["O", "4g", 0.1286, 0.1426, 0.2482], ["O", "4g", 0.1461, 0.4477, 0.5128], ["O", "4g", 0.2573, 0.1122, 0.6119], ["O", "4g", 0.2597, 0.3239, 0.8623], ["O", "4g", 0.344, 0.2764, 0.1722], ["O", "4g", 0.4005, 0.0222, 0.3872], ["O", "4g", 0.4855, 0.4229, 0.6126]], "relaxed_in": "r²SCAN", "starting_structure": "a measured one from the Crystallography Open Database"}, "ground_state": {"method": "r²SCAN", "program": "dft", "energy_above_hull_meV_per_atom": 14, "band_gap_eV": 4.14, "magnetic_order": "none"}, "notes_on_the_results": {"notes": ["With 2% less and more volume (steps of 0.02 in ln V), and the shape and atoms relaxed, the pressure changes by +2.40 and −2.43 GPa, which is a bulk modulus of 121 GPa. Each 1% of volume changes a by 0.19%, b by 0.31% and c by 0.46%, and the angles too.", "The r²SCAN gap changes by +30 meV when squeezed and by −28 meV when stretched, so dE/d ln V is −1.46 eV and dE/dP is 12.1 meV per GPa.", "The gap stays direct, so the least direct gap has nearly the same slope."]}, "run_times": {"this_property": ["r²SCAN relaxation in a fixed cell, 9 runs (54 atoms, 54 k-points): from 44 s (3 steps) to 2.0 min (5 steps) on 16 vCPUs (AMD EPYC), summing to 13 min.", "r²SCAN single point with band energies, 3 runs (54 atoms, 18 k-points, bands at 26 k-points): 35 to 37 s each on 16 vCPUs (AMD EPYC), summing to 1.8 min.", "Together these used 4.0 vCPU-hours."]}}